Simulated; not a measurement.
{"formula": "K2AuBr2Cl2", "space_group": "Fmmm", "property": "electric field gradients and quadrupole couplings", "method": {"name": "r²SCAN+rVV10", "program": "dft", "known_error": "These runs use the DFT code's usual PAW data, as the ground state did."}, "notes": ["The gradients are for atoms at rest. Vzz is the tensor's principal value of largest size. A coupling is the size of eQVzz/h, for the isotope's tabulated quadrupole moment Q (Stone, IAEA, INDC(NDS)-0833, 2021).", "Spin–orbit coupling is left out, which can move the gradients at and beside Au. In our tests it moved some heavy elements' by next to nothing, and Bi's in Bi₂Se₃ by over half.", "The gradients are those of the magnetic state, whose order, uneven filling of the orbitals or slight distortion can give a site a gradient or an asymmetry that the structure's symmetry forbids. Where it makes a site's atoms differ, the largest is given. An NQR line leaves out the hyperfine field of that order, which would split it.", "The remaining notes are on the crystal's structure and ground state.", "Without a U, the gap in r²SCAN+rVV10 of a compound with moments on an open d shell can be several times too narrow.", "r²SCAN+rVV10 can choose the wrong magnetic order, or give one to a crystal that really has none."], "caution": "The crystal's structure or ground state is in some doubt; see the notes after the results.", "values": {"sites": {"K": {"Vzz_1e21_V_per_m2": 0.44, "asymmetry": 0.01, "isotope": "39K", "quadrupole_coupling_size_MHz": 0.645, "highest_NQR_line_MHz": 0.323}, "Au": {"Vzz_1e21_V_per_m2": 21.4, "asymmetry": 0.16, "Vzz_axis": "along a", "isotope": "197Au", "quadrupole_coupling_size_MHz": 283, "highest_NQR_line_MHz": 142}, "Br": {"Vzz_1e21_V_per_m2": 35.5, "asymmetry": 0.03, "isotope": "79Br", "quadrupole_coupling_size_MHz": 265, "highest_NQR_line_MHz": 132}, "Cl": {"Vzz_1e21_V_per_m2": 16.5, "asymmetry": 0.13, "isotope": "35Cl", "quadrupole_coupling_size_MHz": 32.6, "highest_NQR_line_MHz": 16.4}}}, "structure": {"cell": {"a": 8.15, "b": 9.592, "c": 10.882}, "sites": [["K", "8f", 0.25, 0.25, 0.25], ["Au", "4a", 0, 0, 0], ["Br", "8h", 0, 0.2707, 0], ["Cl", "8i", 0, 0, 0.2221]], "relaxed_in": "r²SCAN+rVV10", "starting_structure": "a calculated one from the Alexandria database"}, "ground_state": {"method": "r²SCAN+rVV10", "program": "dft", "energy_above_hull_meV_per_atom": 43, "magnetic_order": "antiferromagnetic"}, "notes_on_the_results": {"notes": ["By Löwdin's projections in the DFT code, Au's d orbitals hold 9.52 electrons, and dxy + dx²−y² − (dxz + dyz)/2 − dz² is −0.32, with z along the axis of Vzz. These counts move charge from anions to cations, so they compare only between sites with like neighbours, and to about 0.03 electron. A positive imbalance makes Vzz more positive, but uneven p orbitals, which aren't counted, often outweigh it.", "The gradient at Au is less sure than the known error says. Those of linear gold(I) were 11 to 38% too small, and those of square-planar gold(III) up to 1.9 mm/s off, most of all where the measured one is near zero.", "The remaining notes are on the crystal's structure and ground state.", "A non-collinear magnetic order, of which none was calculated, is likely to be lower."]}, "run_times": {"this_property": ["r²SCAN+rVV10 single point with electric field gradients (14 atoms, 96 k-points, spin-polarised): 40 s on 4 vCPUs (Intel Xeon).", "r²SCAN+rVV10 single point (14 atoms, 96 k-points, spin-polarised): 30 s on 16 vCPUs (Intel Xeon).", "Together these used 11 vCPU-minutes."]}}